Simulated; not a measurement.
{"formula": "Sc3Cu7Zn2", "space_group": "R-3m", "property": "relaxed structure and formation energy", "method": {"name": "r²SCAN", "program": "dft", "known_error": "On alloys and other crystals with few anions or none in our tests, it missed measured formation enthalpies by 0.05 eV per atom and volumes by 1.5% on average. Its competing phases and elements may have used any of our builds. Put on one zero, their energies agreed within 0.13 meV per atom in nine of ten, but about one magnetic run in fifty ended in another state."}, "notes": ["A learned potential took the relaxation's first steps, and DFT finished it. No distortion of lower symmetry was looked for, except any that an order of spins or orbitals brings, so the crystal may be unstable against one.", "The hull is built from a list of measured and predicted phases of these elements, in the same method. Most of those were relaxed by a learned potential and then loosely by DFT, which in a few left the potential's cell as it was.", "In our tests the cohesive energies of 22 transition metals missed by 0.4 eV per atom on average, and a compound carries its elements' errors in proportion.", "The states at the Fermi level are averaged over about 0.1 eV.", "A label such as Sc1 counts that element's sites, in the structure's order.", "The formation energy is relative to hcp Sc (ferromagnetic in r²SCAN, unlike the real metal; the moments lower that metal by about 40 meV per Sc atom), fcc Cu and hcp Zn.", "Our list of phases has no other structure of this formula, so none was compared."], "values": {"formation_energy_eV_per_atom": -0.238, "energy_above_hull_meV_per_atom": 29, "cohesive_energy_eV_per_atom": 3.76, "band_gap_eV": 0.0, "states_at_fermi_level_per_eV_per_atom": 0.62, "unenhanced_sommerfeld_coefficient_mJ_per_K2_per_mol_of_atoms": 1.46, "density_g_per_cm3": 6.77, "volume_Å3_per_atom": 14.52, "magnetic_order": "none", "dimensions_of_bonding": 3, "is_polar": false, "nearest_neighbours_Å": {"Cu–Cu": 2.46, "Cu–Zn": 2.49, "Sc–Cu": 2.85, "Sc–Zn": 2.89}, "neighbours": {"Sc1": "6 Zn at 2.89 Å, 12 Cu at 3.23 Å and 2 Sc at 3.41 Å", "Sc2": "12 Cu (6 at 2.85, 3 at 2.95 and 3 at 2.96 Å) and 4 Sc (3 at 3.14 and 1 at 3.41 Å)", "Cu1": "6 Cu at 2.46 Å and 6 Sc at 2.95 Å [icosahedron]", "Cu2": "5 Cu (1 at 2.46, 2 at 2.48 and 2 at 2.52 Å), 2 Zn at 2.49 and 2.51 Å and 5 Sc (2 at 2.85, 1 at 2.96 and 2 at 3.23 Å) [icosahedron]", "Zn": "6 Cu (3 at 2.49 and 3 at 2.51 Å), 3 Sc at 2.89 Å and 3 Zn at 2.89 Å"}, "lowest_mixture_of_other_formulas": [{"formula": "Sc2Cu7", "space_group": "C2/m", "share_of_atoms": 0.45, "formation_energy_eV_per_atom": -0.219, "structure_is_from": "our own calculations"}, {"formula": "ScCuZn", "space_group": "P-62m", "share_of_atoms": 0.35, "formation_energy_eV_per_atom": -0.338, "structure_is_from": "OQMD"}, {"formula": "Sc2Cu7Zn3", "space_group": "Cm", "share_of_atoms": 0.2, "formation_energy_eV_per_atom": -0.251, "structure_is_from": "our own calculations"}], "energy_above_that_mixture_meV_per_atom": 29}, "structure": {"cell": {"a": 5.001, "c": 24.136}, "sites": [["Sc", "3a", 0, 0, 0], ["Sc", "6c", 0, 0, 0.1413], ["Cu", "3b", 0, 0, 0.5], ["Cu", "18h", 0.1653, 0.8347, 0.2488], ["Zn", "6c", 0, 0, 0.3332]], "relaxed_in": "r²SCAN", "before_relaxation": {"source": "a calculated one from the Alexandria database", "space_group": "R-3m", "cell": {"a": 5.065, "c": 24.332}, "sites": [["Sc", "3a", 0, 0, 0], ["Sc", "6c", 0, 0, 0.1417], ["Cu", "3b", 0, 0, 0.5], ["Cu", "18h", 0.165, 0.835, 0.2484], ["Zn", "6c", 0, 0, 0.3333]]}}, "notes_on_the_results": {"notes": ["No lower state came from starting with parallel or opposed spins."]}, "run_times": {"relaxation_and_ground_state": ["The learned potential PET-MAD, first guess at the structure, which DFT may not use (12 atoms): 9 s on 4 vCPUs (Intel Xeon).", "r²SCAN single point, 9 runs (12 atoms): from 9 s (196 k-points, light settings) to 30 s (196 k-points, spin-polarised, light settings) on 4 vCPUs (AMD EPYC), summing to 2.6 min.", "r²SCAN single point, 3 runs (24 atoms, spin-polarised, light settings): from 13 s (98 k-points) to 25 s (128 k-points) on 16 vCPUs (AMD EPYC), summing to 54 s.", "r²SCAN relaxation, 2 runs (12 atoms, 4 steps): 6 s (256 k-points) and 15 s (500 k-points) on 16 vCPUs (AMD EPYC).", "r²SCAN single point with band energies (12 atoms, 256 k-points, bands at 150 k-points): 11 s on 16 vCPUs (AMD EPYC).", "Together these used 34 vCPU-minutes."]}}